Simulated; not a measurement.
{"formula": "CrSnMoO6", "space_group": "P4_2nm", "property": "lattice thermal conductivity", "of": {"temperature_K": 300}, "method": {"name": "the phonons' Boltzmann equation with three-phonon, four-phonon and isotope scattering but none by spins, and wave-like tunnelling between branches, on forces from r²SCAN+U", "program": "The DFT code, phono3py 4.13 and FourPhonon 1.3, with our own scripts for the force constants", "known_error": "In our test of r²SCAN near 300 K on 44 crystals that are bonded in three dimensions, it lay typically 13% above single crystals' measured values and 50% above polycrystals', and one in ten was off by a factor of 2. None of those was a metal or a magnet, or held hydrogen."}, "notes": ["Cr and Mo are ordered here on sites with like surroundings, over which a real sample may mix them at random. The conductivity is the ordered model's. Scattering by disorder is left out, so the disordered alloy's may be several times lower, above all where it mixes unlike masses.", "The conductivity is a mean over directions, for the perfect lattice as it is at 0 K, whether or not that survives to this temperature.", "The force constants were fitted to the forces in 78 randomly displaced supercells, with Born charges found by perturbation theory with PBEsol+U, on the crystal as relaxed in that, with a U of 2.8 eV on Cr and 4.38 eV on Mo.", "The forces are those of the ferromagnetic state that was calculated, at 0 K. Heat that the spins carry is left out, and so is their scattering of phonons. That scattering would lower the lattice's part, above all where the spins are disordered. In our test at 300 K, MnF₂, MnO and MnTe, and NiO and Fe₂O₃ with a U, came out at 0.7 to 1.4 times their measured conductivities, but Cr₂O₃ at 3.4 times.", "The strongest bonds set the cubic forces' share, which says little of a loosely held atom.", "The carriers' medians are weighted by the heat that each mode carries, and that of the free path needn't be the product of the other two. These medians follow whichever modes still carry the heat, so more scattering can raise them.", "Branches are counted from the lowest at each wavevector.", "The phonons' mesh has 405 wavevectors, and a listed mode's share of the heat is that of all its equivalent wavevectors together. The modes nearest Γ also stand for the longer waves that the mesh misses, so their shares, and those of the lowest frequencies, depend on the mesh.", "Tunnelling between branches is in the conductivity, and is left out of the shares of the heat and of the medians.", "The grains' walls are taken to scatter every phonon. The values by axis within one grain include tunnelling.", "The heat capacity and the diffusivity too are the vibrations' alone.", "Wavevectors q are in the reciprocal axes of the conventional cell.", "The values leave out spin–orbit coupling.", "The remaining notes are on the crystal's structure and ground state.", "The gap in r²SCAN+U may be too narrow, but a U on Mo or W can also open a gap in a crystal that is really a metal.", "r²SCAN+U can choose the wrong magnetic order, or give one to a crystal that really has none."], "caution": "The crystal's structure or ground state is in some doubt; see the notes after the results.", "values": {"conductivity_W_per_m_K": 23, "conductivity_by_axis_W_per_m_K": {"a": 22, "b": 22, "c": 25}, "isotopically_pure_conductivity_W_per_m_K": 24, "conductivity_in_100_nm_grains_W_per_m_K": 11, "conductivity_by_axis_within_one_100_nm_grain_W_per_m_K": {"a": 11, "b": 11, "c": 11}, "frequency_below_which_heat_is_carried_in_100_nm_grains_cm-1": {"50%": 114, "90%": 274}, "percent_of_heat_by_the_lowest_three_branches_in_100_nm_grains": 53, "lattice_thermal_diffusivity_mm2_per_s": 8.5, "isochoric_heat_capacity_MJ_per_m3_K": 2.72, "heat_carriers": {"median_free_path_nm": 120, "median_speed_km_per_s": 4.0, "median_lifetime_ps": 26, "percent_of_heat_capacity_that_carries_half_the_heat": 0.75}, "frequency_below_which_heat_is_carried_cm-1": {"50%": 83, "90%": 204}, "percent_of_heat_by_frequency_cm-1": {"0 to 50": 21, "50 to 100": 43, "100 to 150": 20, "150 to 200": 6, "200 to 250": 4, "250 to 300": 3, "over 300": 4}, "percent_of_heat_by_branch": {"1": 32, "2": 19, "3": 22, "4": 5, "5": 7, "6": 2, "7 to 54": 13}, "modes_that_carry_the_most_heat": [{"branch": 3, "at": "q = (1/9, 0, 1/5)", "equivalent_wavevectors": 8, "frequency_cm-1": 84, "speed_km_per_s": 7.7, "lifetime_ps": 32, "percent_of_heat": 5.3}, {"branch": 3, "at": "q = (1/9, 0, 0)", "equivalent_wavevectors": 4, "frequency_cm-1": 55, "speed_km_per_s": 6.8, "lifetime_ps": 63, "percent_of_heat": 5.0}, {"branch": 3, "at": "q = (0, 0, 1/5)", "equivalent_wavevectors": 2, "frequency_cm-1": 61, "speed_km_per_s": 8.4, "lifetime_ps": 93, "percent_of_heat": 4.9}, {"branch": 1, "at": "q = (1/9, 0, 0)", "equivalent_wavevectors": 4, "frequency_cm-1": 35, "speed_km_per_s": 4.3, "lifetime_ps": 140, "percent_of_heat": 4.4}, {"branch": 1, "at": "q = (1/9, 0, 1/5)", "equivalent_wavevectors": 8, "frequency_cm-1": 43, "speed_km_per_s": 3.9, "lifetime_ps": 100, "percent_of_heat": 4.4}, {"branch": 1, "at": "q = (2/9, 1/9, 1/5)", "equivalent_wavevectors": 16, "frequency_cm-1": 68, "speed_km_per_s": 4.2, "lifetime_ps": 33, "percent_of_heat": 2.4}, {"branch": 1, "at": "q = (1/9, 1/9, 1/5)", "equivalent_wavevectors": 8, "frequency_cm-1": 44, "speed_km_per_s": 3.4, "lifetime_ps": 78, "percent_of_heat": 2.4}, {"branch": 1, "at": "q = (0, 0, 1/5)", "equivalent_wavevectors": 2, "frequency_cm-1": 31, "speed_km_per_s": 4.3, "lifetime_ps": 170, "percent_of_heat": 2.3}], "heat_capacity_weighted_anharmonic_linewidth_percent_of_frequency": 0.91, "cubic_forces_at_classical_thermal_displacements_percent_of_harmonic": 14, "four_phonon_percent_of_heat_carrying_phonons_scattering": 3, "tunnelling_percent_of_conductivity": 1}, "structure": {"cell": {"a": 4.62, "c": 9.352}, "sites": [["Cr", "2a", 0, 0, 0], ["Sn", "2a", 0, 0, 0.3334], ["Mo", "2a", 0, 0, 0.6665], ["O", "4c", 0.1878, 0.1878, 0.8334], ["O", "4c", 0.1976, 0.1976, 0.5047], ["O", "4c", 0.2024, 0.2024, 0.1626]], "relaxed_in": "r²SCAN+U (U = 1 eV on Cr and 2.7 eV on Mo)", "starting_structure": "a calculated one from the Alexandria database"}, "ground_state": {"method": "r²SCAN+U", "program": "dft", "energy_above_hull_meV_per_atom": 15, "magnetic_order": "ferromagnetic"}, "notes_on_the_results": {"notes": ["The conductivity would be 3% higher without four-phonon scattering, and unchanged in the relaxation-time approximation.", "Our own correction for the longest sound waves, which phono3py's mesh samples poorly, gives 16% of the conductivity.", "By the fitted force constants, the lowest optical mode at Γ is 109 cm⁻¹, moving the atoms mostly perpendicular to c, with 63% of its kinetic energy on Sn and 30% on Mo; and the lowest mode of the waves that double the cell, at Z, is 70 cm⁻¹, moving the atoms mostly perpendicular to c, with 45% of its kinetic energy on Sn, 28% on Mo, 17% on O and 11% on Cr. A mode can be low because its atoms are heavy, so these shares needn't show which atom is held most loosely.", "A separate calculation of its harmonic spectrum, by frozen waves, found no imaginary mode at its own wavevectors.", "The remaining notes are on the crystal's structure and ground state.", "The gap depends on the magnetic order: on the k-points of the final runs in r²SCAN+U, an order with opposed spins at +1.6 meV per Cr or Mo atom has a gap about 0.4 eV wider than the given order's."]}, "run_times": {"this_property": ["Drawing of randomly displaced supercells: 3 s on 4 vCPUs (AMD EPYC).", "r²SCAN+U single point, 82 runs (spin-polarised): from 22 s (54 atoms, 12 k-points) to 2.8 min (90 atoms, 3×3×3 k-mesh) on 16 vCPUs, summing to 63 min.", "PBEsol+U single point, 5 runs (18 atoms, spin-polarised): from 12 s (32 k-points, light settings) to 28 s (192 k-points) on 4 vCPUs (AMD EPYC), summing to 83 s.", "PBEsol+U search for the lowest filling of the orbitals, 2 runs (18 atoms, 16 k-points, spin-polarised, light settings): 9 to 66 s each on 4 vCPUs (AMD EPYC).", "PBEsol+U relaxation (18 atoms, 75 k-points, spin-polarised, 5 steps): 26 s on 4 vCPUs (AMD EPYC).", "PBEsol+U single point with band energies (18 atoms, 192 k-points, bands at 60 k-points, spin-polarised): 22 s on 16 vCPUs (AMD EPYC).", "PBEsol+U single point with band energies (18 atoms, 192 k-points, bands at 18 k-points, spin-polarised): 32 s on 4 vCPUs (AMD EPYC).", "PBEsol+U DFPT permittivity and Born charges with their ground state (18 atoms, 128 k-points, further k-points of its own for the field's response, spin-polarised): 41 s on 16 vCPUs (AMD EPYC).", "phono3py and FourPhonon, phonon Boltzmann transport with three-phonon scattering and randomly sampled four-phonon processes, after a fit of force constants to given forces (18 atoms, 405 three-phonon q-points): 3.4 min on 16 vCPUs (AMD EPYC).", "Together these used 18 vCPU-hours."]}}